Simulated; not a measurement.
{"formula": "Y2Ni4ZnP3", "space_group": "P-4m2", "property": "plasma frequency and Fermi velocity", "method": {"name": "r²SCAN", "program": "The DFT code and BoltzTraP2 26.3.1", "known_error": "In our tests on 28 metals, its plasma frequencies missed the measured ones by 13% in the median and were mostly too high, most of all in the magnets Fe and FeSn, at 1.7 and 2.6 times the measured."}, "notes": ["BoltzTraP2 interpolated the bands from 355 irreducible k-points. The sums over the Fermi surface are at 300 K, without spin–orbit coupling. The plasma frequency is Drude's, unscreened. All electrons are taken to have one mean free path λ, which isn't calculated. Correlations that make electrons heavier are left out."], "values": {"plasma_frequency_eV": 4.22, "rms_fermi_velocity_1e5_m_per_s": 4.84, "resistivity_times_mean_free_path_1e-16_ohm_m2": 13.7, "lowest_plasma_frequency_eV": 3.65, "highest_plasma_frequency_eV": 4.48, "resistivity_times_mean_free_path_along_best_axis_1e-16_ohm_m2": 11.9, "resistivity_times_mean_free_path_along_worst_axis_1e-16_ohm_m2": 19.8}, "structure": {"cell": {"a": 3.886, "c": 9.448}, "sites": [["Y", "2g", 0, 0.5, 0.2447], ["Ni", "1a", 0, 0, 0], ["Ni", "1b", 0.5, 0.5, 0], ["Ni", "2g", 0, 0.5, 0.6348], ["Zn", "1c", 0.5, 0.5, 0.5], ["P", "1d", 0, 0, 0.5], ["P", "2g", 0, 0.5, 0.8686]], "relaxed_in": "r²SCAN", "starting_structure": "a calculated one from the Alexandria database"}, "ground_state": {"method": "r²SCAN", "program": "dft", "energy_above_hull_meV_per_atom": 41, "magnetic_order": "none"}, "notes_on_the_results": {"notes": ["The plasma frequency is 4.48 eV in the ab plane and 3.65 along c, with a root mean square of 4.22. On their own k-mesh, these sums have 0.41 states per eV and atom at the Fermi level.", "The resistivity times λ is 11.9 × 10⁻¹⁶ Ω m² in the ab plane and 19.8 along c, with a harmonic mean of 13.7."]}, "run_times": {"this_property": ["r²SCAN single point with band energies (10 atoms, 294 k-points, bands at 60 k-points): 23 s on 4 vCPUs (AMD EPYC).", "r²SCAN single point with band energies, 4 runs (10 atoms, 294 k-points): from 10 s (bands at 147 k-points) to 22 s (bands at 320 k-points) on 16 vCPUs (AMD EPYC), summing to 60 s.", "BoltzTraP2, band interpolation and Boltzmann transport, 3 runs (10 atoms, 6 bands): from 3 s (147 irreducible k-points) to 6 s (355 irreducible k-points) on 4 vCPUs (AMD EPYC), summing to 14 s.", "Together these used 18 vCPU-minutes."]}}